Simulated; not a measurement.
{"formula": "SrSn2Se3", "space_group": "Pmc2_1", "property": "effective masses", "method": {"name": "r²SCAN+rVV10 without spin–orbit coupling or phonons, as the bare bands' conductivity masses, averaged over each edge's carriers at 300 K", "program": "The DFT code and BoltzTraP2 26.3.1", "known_error": "In our tests against HSE06 with spin–orbit coupling, r²SCAN's mean masses were 8% off for the electrons of 12 semiconductors and 13% off for the holes of nine, which were mostly too light."}, "notes": ["A carrier's mass is the harmonic mean over directions.", "The distance to the next band is the least at one k-point, among the states within 0.1 eV of the edge."], "caution": "The crystal's structure or ground state is in some doubt; see the notes after the results.", "values": {"electron_mass_mₑ": 0.23, "electron_masses_by_direction_mₑ": {"along a": 0.19, "along c": 0.19, "along b": 0.36}, "electron_density_of_states_mass_mₑ": 0.22, "effective_density_of_conduction_states_at_300_K_per_cm3": 2.6e+18, "conduction_bottom_at": "Γ", "distance_to_the_next_conduction_band_eV": 0.84, "hole_mass_mₑ": 0.37, "hole_masses_by_direction_mₑ": {"along b": 0.25, "along c": 0.3, "along a": 1.2}, "hole_density_of_states_mass_mₑ": 0.59, "effective_density_of_valence_states_at_300_K_per_cm3": 1.1e+19, "valence_top_at": "Γ", "distance_to_the_next_valence_band_eV": 0.32}, "structure": {"cell": {"a": 4.049, "b": 11.112, "c": 7.502}, "sites": [["Sr", "2a", 0, 0.1316, 0], ["Sn", "2a", 0, 0.1807, 0.4656], ["Sn", "2b", 0.5, 0.4973, 0.5045], ["Se", "2a", 0, 0.3705, 0.6902], ["Se", "2b", 0.5, 0.0637, 0.6903], ["Se", "2b", 0.5, 0.2943, 0.208]], "relaxed_in": "r²SCAN+rVV10", "starting_structure": "a calculated one from the Alexandria database"}, "ground_state": {"method": "r²SCAN+rVV10", "program": "dft", "energy_above_hull_meV_per_atom": 108, "magnetic_order": "none"}, "notes_on_the_results": {"notes": ["The remaining notes are on the crystal's structure and ground state.", "Another structure of this formula, one from Alexandria in space group Immm, lies 52 meV per atom below the crystal.", "At its size, the gap in r²SCAN+rVV10 is typically 20 to 40% too narrow, by our tests, and can be under half the real one."]}, "run_times": {"this_property": ["r²SCAN+rVV10 single point with band energies, 6 runs (12 atoms, 60 k-points): from 14 s (bands at 131 k-points) to 29 s (bands at 320 k-points) on 16 vCPUs, summing to 2.3 min.", "r²SCAN+rVV10 single point with band energies (12 atoms, 60 k-points, bands at 1 k-point): 24 s on 4 vCPUs (Intel Xeon).", "BoltzTraP2, band interpolation and Boltzmann transport (12 atoms, 4 bands, 538 irreducible k-points): 17 s on 4 vCPUs (AMD EPYC).", "Together these used 40 vCPU-minutes."]}}